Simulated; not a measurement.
{"formula": "C14H16NiO2P2Se4", "space_group": "P-1", "property": "spin–orbit splittings at the band edges", "method": {"name": "r²SCAN with spin–orbit coupling", "program": "dft", "known_error": "In our tests on 11 semiconductors with no atom heavier than tellurium, r²SCAN's split-off energies were typically 5% under the measured ones (in Carrier and Wei, arXiv:cond-mat/0403409), while its gaps are usually too narrow, and its spin splittings have had only one test against measurement (Sakano et al., arXiv:1205.3005)."}, "notes": ["The bands, and so the gap, were made self-consistent with spin–orbit coupling, with no atom moved.", "The crystal has an inversion, which with time reversal keeps every level twofold, so no band's spins are split.", "Coordinates of k are in the reciprocal axes of the conventional cell."], "caution": "The crystal's structure or ground state is in some doubt; see the notes after the results.", "values": {"r²SCAN_gap_without_the_coupling_eV": 1.42, "r²SCAN_gap_with_the_coupling_eV": 1.4, "valence_top_at": "zone-boundary point k = (0, 0, 0.5)", "conduction_bottom_at": "near k = (0.5, −0.08, 0.42)", "valence_split_off_energy_eV": 0.17, "valence_spin_splitting_meV": 0, "valence_spin_splitting_coefficient_α_eV_Å": 0, "conduction_spin_splitting_meV": 0, "conduction_spin_splitting_coefficient_α_eV_Å": 0}, "structure": {"cell": {"a": 7.114, "b": 8.032, "c": 8.937, "alpha": 70.41, "beta": 72.2, "gamma": 86.44}, "sites": [["Ni", "1a", 0, 0, 0], ["H", "2i", 0.0166, 0.2507, 0.3249], ["H", "2i", 0.072, 0.4431, 0.1446], ["H", "2i", 0.1591, 0.6766, 0.7885], ["H", "2i", 0.128, -0.0048, 0.6635], ["H", "2i", 0.2969, 0.8944, 0.423], ["H", "2i", 0.3798, 0.5204, 0.3778], ["H", "2i", 0.4561, 0.5795, 0.8623], ["H", "2i", 0.4944, 0.8931, 0.8381], ["C", "2i", 0.0455, 0.6354, 0.7479], ["C", "2i", 0.2199, 0.087, 0.5477], ["C", "2i", 0.2433, 0.263, 0.5354], ["C", "2i", 0.3139, 0.0311, 0.4136], ["C", "2i", 0.3617, 0.3837, 0.388], ["C", "2i", 0.4308, 0.1514, 0.2661], ["C", "2i", 0.4539, 0.3268, 0.2533], ["P", "2i", 0.1222, 0.3244, 0.7158], ["O", "2i", 0.1346, 0.5345, 0.6385], ["Se", "2i", 0.1734, 0.7935, 0.156], ["Se", "2i", 0.2563, 0.2131, 0.9139]], "relaxed_in": "r²SCAN+rVV10", "starting_structure": "a measured one from the Crystallography Open Database"}, "ground_state": {"method": "r²SCAN+rVV10", "program": "dft", "energy_above_hull_meV_per_atom": 158, "magnetic_order": "none"}, "notes_on_the_results": {"notes": ["Without the coupling, the valence edge at the zone-boundary point k = (0, 0, 0.5) has three levels within 224 meV. With it, the second pair of levels there lies 117 meV lower than the first, and the third 289 meV lower. That fits one threefold level which the crystal field has split, with a split-off energy of 168 meV, though the levels' orbitals weren't examined.", "Without the coupling, the conduction edge isn't a threefold level that lies clear of the other bands, so it gets no split-off energy.", "The remaining notes are on the crystal's structure and ground state.", "In our tests on crystals of molecules, so narrow a gap in r²SCAN+rVV10 was typically 40 to 50% narrower than HSE06's."]}, "run_times": {"this_property": ["r²SCAN single point, 2 runs (39 atoms): 7 s (24 k-points) and 18 s (96 k-points) on 16 vCPUs (AMD EPYC).", "r²SCAN single point with band energies, 2 runs (39 atoms, 24 k-points): 11 s (bands at 14 k-points) and 18 s (bands at 93 k-points) on 16 vCPUs (AMD EPYC).", "r²SCAN+SOC single point with band energies (39 atoms, 24 k-points, with a search for the band edges over many further k-points): 19 s on 16 vCPUs (AMD EPYC).", "Together these used 19 vCPU-minutes."]}}